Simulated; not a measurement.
{"subject": "Diffusion of one Zr adatom on Si(100)-(2×1), with one H on each dimer atom", "series": ["Adatoms on Si(100)-(2×1), with one H on each dimer atom, in which the adatom changes"], "substrate": "The cell has H₂₄Si₅₆ and one adatom, in 10.87 × 10.87 Å at 90°, and is 25.8 Å high. The slab was cut from the bulk crystal, with 7 atomic layers and an H-capped back. The lowest 2 layers and their H are held. Its lattice constants are r²SCAN+rVV10's. This is the flat monohydride, whereas a wafer that was last cleaned in HF is rougher and richer in H. The clean slab was relaxed in each semilocal method, also from one random shake, which found nothing lower by over 0.02 eV.", "method": {"r²SCAN+rVV10": "Plane-wave PAW in the DFT code, with a cutoff of 510 eV (the middle of a smooth one), 2 × 2 k-points shifted off Γ, Gaussian smearing of 0.01 eV extrapolated to zero, and a dipole correction. Spin is collinear, with a free moment. Each site and saddle is converged to 0.03 eV/Å on DFT's own forces, and each saddle's DFT curvature along its path is negative or nearly zero, unless a doubt says otherwise. Forces had an SCF tolerance of 1e-6 eV an atom, which is looser than the default. Each energy had the default, and the program's search for lower electronic states.", "rev-vdW-DF2": "Converged in the same way in the same cell, with a cutoff of 510 eV. Its points began at r²SCAN+rVV10's, and it had no search of its own for other sites or paths.", "PBEsol": "Converged in the same way in the same cell, with a cutoff of 510 eV. Its points began at r²SCAN+rVV10's, and it had no search of its own for other sites or paths.", "HSE06+D3(BJ)": "Single points on r²SCAN+rVV10's structures, at 510 eV, with the search for lower electronic states. D3 has its published weights, under which its coefficients can jump along a path, so the barriers are HSE06's without it. Only each route's highest saddle was repeated.", "search": "The learned potential PET-MAD-S v1.6.0 and then PET-OMat-S v1.0.0, corrected to this case's 588 r²SCAN+rVV10 points, proposed the structures. From 15 unlike places it found 36 sites and traced 172 paths between sites. Exchange with the surface's atoms isn't covered. Every energy here is DFT's, but which sites a saddle joins, and the stability of each point in other directions, rest on that corrected potential. Two uncorrected potentials also relaxed starts on and between the surface's caps. DFT tried 4 proposals of theirs, which gave no site under the lowest until then. One more round let routes stop at minima beneath the surface that lie above the lowest site, and gave no clearly lower route on the corrected potential.", "left_out": "The energies have no zero-point or thermal part, and no spin–orbit coupling. The cell is neutral, and the surface has no defects but those named."}, "known_errors": ["Against 87 measured barriers on flat faces, mostly of metals, r²SCAN+rVV10's median error is 26% (0.08 eV), more often too high than too low, which misses our mark of 20%. Between cases that share an adatom or a substrate and differ by over 0.1 eV, it has the right order in 169 of 186 pairs, with a mean error of 47% of the mean difference. The measurements have errors too, and those of different laboratories sometimes differ severalfold. Only 9 of them aren't on metals (Ge(001), Si(001), TiO2(110), graphene), and there the median error is 31% (0.09 eV), or 26% in PBEsol.", "Against 26 measured adsorption energies of metal atoms, nearly all on metals, r²SCAN+rVV10's median error is 26% (0.53 eV; always guessing the measured median gives 15%), and it binds too strongly in 21. That misses our mark of 10%.", "A harder search from other starts, begun on another potential, was made for 19 random cases of this sort (4 slower ones, on the less symmetric faces above all, had not ended, and may do worse). It changed 1 of 18 barriers by over 0.03 eV (+0.12 eV), and 3 more had a value in only one of the searches. Rearranged structures are only met by chance, and it met one over 0.1 eV below the usual search's lowest in 4 of those cases. In one its lowest site was 0.1 eV (3%) lower.", "Thicker or wider slabs of this sort weren't tried with an adatom."], "meanings": "An adsorption energy is from the clean slab and the free atom, and is negative where the atom binds. A barrier for hopping is the highest saddle on the lowest route that was found from the adatom's lowest site to a copy of it, less that site's energy. A structure counts as rearranged, and not as a site, if an atom of the slab has left its place, or if the adatom lies over 2 Å below where it would touch the slab from above (by covalent radii). Hydrogen isn't counted in that height, and at a site the hydrogens may have turned, and one may have left its atom, by up to 4.2 Å.", "doubts": ["Some of these results are doubtful; see the notes after them."], "energies_eV": {"barrier for hopping, in the easiest direction": {"r²SCAN+rVV10": 0.696, "rev-vdW-DF2": 0.737, "PBEsol": 1.149, "HSE06": 0.658}, "adsorption energy": {"r²SCAN+rVV10": -3.766, "rev-vdW-DF2": -4.111, "PBEsol": -5.072, "HSE06+D3(BJ)": -4.099}, "adsorption energy in the rearranged structure": {"r²SCAN+rVV10": -4.087}}, "agreement_between_methods": ["The barrier for hopping spans 0.491 eV among these 4 methods, or 61% of their mean size.", "The adsorption energy spans 1.306 eV among these 4 methods, or 31% of their mean size.", "They agree on the sign of each energy that more than one of them gives."], "routes_in_r²SCAN+rVV10": {"barrier for hopping, in the easiest direction": "Routes of this height span the whole plane. On the corrected potential one of them has 4 moves, of 2.0, 0.2, 2.0 and 0.2 Å, and advances by (2.7, 2.7) Å. A move of under 0.3 Å is the surface's own rearrangement, such as a dimer's flip."}, "sites_and_saddles_in_r²SCAN+rVV10": {"lowest site": {"nearest_neighbours_A": "1 H at 1.88, 1 H at 2.36, 1 Si at 2.63, 1 Si at 2.73, 1 Si at 2.86, 1 Si at 2.90, 1 Si at 2.93, 1 Si at 2.98, 2 Si at 3.02", "height_over_the_clean_slab's_outermost_atom_A": -1.63, "most_displaced_atom_of_the_slab": "H, by 2.95 Å, with its neighbours 1 Zr at 1.88 Å", "adatom's_Bader_charge_e": 1.41, "adatom's_Hirshfeld_moment_muB": 0.97, "cell's_moment_muB": 2.0, "highest_filled_and_lowest_empty_level_at_the_sampled_k_points_from_the_vacuum_eV": {"r²SCAN+rVV10": [-4.16, -3.79], "HSE06+D3(BJ)": [-4.26, -3.61]}, "atoms_around_the_adatom_A": "Zr 0.00 0.00 0.00; H -1.28 -1.07 0.87; H -1.25 1.38 1.45; Si 1.89 -1.76 0.49; Si -1.88 1.98 0.16; Si -1.24 -1.27 -2.24; Si 0.16 -2.73 -0.96; Si -2.77 0.08 -0.95; Si 2.82 -0.04 -0.96; Si 1.42 1.39 -2.28; Si 0.03 2.86 -0.99; Si 0.07 0.06 -3.69"}, "saddle of the hop": {"energy_over_the_lowest_site_eV": 0.696, "nearest_neighbours_A": "1 H at 1.86, 1 H at 2.21, 1 Si at 2.78, 1 Si at 2.88, 1 Si at 2.90, 1 Si at 2.91", "height_over_the_clean_slab's_outermost_atom_A": -0.76, "most_displaced_atom_of_the_slab": "H, by 3.22 Å, with its neighbours 1 Zr at 1.86 Å", "adatom's_Bader_charge_e": 1.4, "adatom's_Hirshfeld_moment_muB": 1.23, "cell's_moment_muB": 2.0, "highest_filled_and_lowest_empty_level_at_the_sampled_k_points_from_the_vacuum_eV": {"r²SCAN+rVV10": [-4.43, -4.07], "HSE06+D3(BJ)": [-4.59, -3.89]}, "adatom's_rough_share_of_the_motion_along_the_path": 0.67, "atoms_around_the_adatom_A": "Zr 0.00 0.00 0.00; H 0.00 -0.64 1.75; H 2.06 -0.49 0.63; Si -0.84 2.61 -0.47; Si -1.89 0.98 -1.94; Si 0.91 -1.97 -1.92; Si 2.67 -0.90 -0.74; Si -0.48 -0.48 -3.16; H -3.18 -0.32 0.74; H -0.33 -3.30 0.75; Si -3.64 0.01 -0.65; Si 0.02 -3.74 -0.63; Si 0.79 3.63 -1.84"}, "other site 1": {"energy_over_the_lowest_site_eV": 0.254, "nearest_neighbours_A": "1 H at 1.85, 1 H at 1.87, 1 Si at 2.67, 1 Si at 2.69, 1 Si at 2.82, 1 Si at 3.03", "height_over_the_clean_slab's_outermost_atom_A": -0.78, "most_displaced_atom_of_the_slab": "H, by 3.03 Å, with its neighbours 1 Zr at 1.87 Å", "adatom's_Hirshfeld_moment_muB": 0.0, "highest_filled_and_lowest_empty_level_at_the_sampled_k_points_from_the_vacuum_eV": {"r²SCAN+rVV10": [-5.53, -4.21]}, "atoms_around_the_adatom_A": "Zr 0.00 0.00 0.00; H -1.30 -1.11 -0.72; H -0.23 0.20 1.85; Si 0.15 -2.61 -0.54; Si 1.28 -1.09 -2.10; Si 2.77 -0.07 -0.50; Si -1.63 1.81 -1.80; H -3.04 0.49 0.79; Si -0.23 0.37 -3.17; H -0.34 3.18 0.78; Si -3.46 0.85 -0.60; Si -0.71 3.64 -0.60"}, "other site 2": {"energy_over_the_lowest_site_eV": 0.529, "nearest_neighbours_A": "1 H at 1.88, 1 H at 2.19, 1 Si at 2.68, 1 Si at 2.71, 1 Si at 2.94, 1 Si at 2.99", "height_over_the_clean_slab's_outermost_atom_A": -0.82, "most_displaced_atom_of_the_slab": "H, by 3.11 Å, with its neighbours 1 Zr at 1.88 Å", "adatom's_Hirshfeld_moment_muB": 1.09, "cell's_moment_muB": 2.0, "highest_filled_and_lowest_empty_level_at_the_sampled_k_points_from_the_vacuum_eV": {"r²SCAN+rVV10": [-4.42, -4.11]}, "atoms_around_the_adatom_A": "Zr 0.00 0.00 0.00; H 0.43 0.02 1.82; H 0.20 2.10 0.59; Si -1.17 1.25 -2.05; Si -2.67 0.16 -0.46; Si 1.73 -1.62 -1.74; Si -0.15 2.89 -0.72; H 0.37 -2.97 0.81; Si 0.34 -0.21 -3.12; H 3.17 -0.30 0.84; Si 0.79 -3.44 -0.56; Si 3.58 -0.69 -0.55"}, "rearranged structure": {"energy_over_the_lowest_site_eV": -0.321, "nearest_neighbours_A": "2 H at 1.88, 2 Si at 2.64, 4 Si at 2.93, 1 Si at 2.95, 1 Si at 2.96", "height_over_the_clean_slab's_outermost_atom_A": -1.69, "most_displaced_atom_of_the_slab": "H, by 2.82 Å, with its neighbours 1 Zr at 1.88 Å", "adatom's_Bader_charge_e": 1.72, "adatom's_Hirshfeld_moment_muB": 0.0, "highest_filled_and_lowest_empty_level_at_the_sampled_k_points_from_the_vacuum_eV": {"r²SCAN+rVV10": [-5.4, -4.07]}, "atoms_around_the_adatom_A": "Zr 0.00 0.00 0.00; H -1.18 -1.17 0.86; H 1.18 1.17 0.86; Si -1.83 1.83 0.53; Si 1.83 -1.83 0.53; Si 2.79 -0.08 -0.89; Si -2.79 0.08 -0.89; Si 0.08 -2.79 -0.89; Si -0.08 2.79 -0.89; Si 1.39 1.39 -2.20; Si -1.39 -1.39 -2.20; Si 0.00 0.00 -3.57"}}, "clean_surface": {"band_edges_on_a_Γ_centred_2x2_mesh_from_the_vacuum_eV": {"r²SCAN+rVV10": [-5.19, -3.77], "HSE06+D3(BJ)": [-5.43, -3.59]}, "the_same_at_the_k_points_of_the_adatom's_runs,_which_can_miss_the_edges": {"r²SCAN+rVV10": [-5.24, -3.56], "HSE06+D3(BJ)": [-5.49, -3.37]}}, "free_atom": {"moment_muB": {"r²SCAN+rVV10": 4.0, "rev-vdW-DF2": 2.0, "PBEsol": 4.0, "HSE06+D3(BJ)": 4.0}, "note": "Each is that method's lowest state, while the real atom has 2 unpaired electrons (by ASE's table)."}, "notes_on_the_results": {"doubts": ["The search in r²SCAN+rVV10 ended with a site or path that DFT hadn't converged and that might change a barrier.", "The search met a structure in which the atom has gone beneath the surface, or displaced or reacted with its atoms, and which is 0.32 eV lower in r²SCAN+rVV10. So any barriers are those of a metastable adatom, and the barrier to that structure, which wasn't calculated, may be lower.", "In r²SCAN+rVV10 a path between sites that is lower than the hop leads down into a rearranged structure, on the corrected potential. It wasn't counted as a hop, so the atom may well sink or react before it hops, and no rates are given.", "At the lowest site the atom lies within the top layers, with six or more of their atoms around it, so it is no ordinary adatom.", "At the lowest site one Si–H bond has gone from 1.49 to 3.26 Å, with that H 1.88 Å from the adatom. So the adsorption energy includes a partial or whole reaction with the surface, and a hop may break and remake such bonds. Routes on which the atom carries that H away weren't counted, and may be far easier.", "In PBEsol the spin differs between a site and its saddle. The barrier assumes that it changes freely, and a crossing of the two states elsewhere on the path could lie higher.", "The methods give the adatom unlike spins at its lowest site, with 1.0 μB in r²SCAN+rVV10, 0.9 μB in rev-vdW-DF2, 0.0 μB in PBEsol and 1.0 μB in HSE06+D3(BJ)."]}, "run_times": ["r²SCAN+rVV10 relaxation of a clean slab (80 atoms): 49 s on 16 vCPUs (AMD EPYC).", "search for sites and paths on the learned potential PET-MAD-S v1.6.0 (81 atoms): 2,666 s on 8 vCPUs (Intel Xeon).", "r²SCAN+rVV10 single points that steer the search in the DFT code, 72 runs (81 atoms): 58 to 482 s each on 16 vCPUs (AMD EPYC, AMD EPYC 9755, Intel Xeon, Intel Xeon 6975P-C).", "search for sites and paths on the learned potential PET-OMat-S v1.0.0, corrected to the DFT points so far, 19 runs (81 atoms): 1,547 to 7,802 s each on 16 vCPUs (AMD EPYC, Intel Xeon).", "r²SCAN+rVV10 points that settle a minimum, and its search for lower states, in the DFT code, 6 runs (81 atoms): 254 to 1,459 s each on 16 vCPUs (AMD EPYC, Intel Xeon).", "r²SCAN+rVV10 points that settle a saddle, and its search for lower states, in the DFT code, 11 runs (81 atoms): 192 to 1,067 s each on 16 vCPUs (AMD EPYC, Intel Xeon).", "search for sites between the caps, on the learned potential PET-MAD-S v1.6.0 (81 atoms): 139 s on 16 vCPUs (AMD EPYC).", "search for sites between the caps, on the learned potential PET-OMat-S v1.0.0 (81 atoms): 93 s on 16 vCPUs (AMD EPYC).", "r²SCAN+rVV10 single points that steer the search in the DFT code, 96 runs (81 atoms): 10 to 33 s each on one H100.", "r²SCAN+rVV10 points that settle a saddle, and its search for lower states, in the DFT code, 24 runs (81 atoms): 30 to 224 s each on one H100.", "r²SCAN+rVV10 points that settle a minimum, and its search for lower states, in the DFT code, 6 runs (81 atoms): 34 to 52 s each on one H100.", "r²SCAN+rVV10 single point of a clean slab, with the search for lower states, in the DFT code (80 atoms): 44 s on 16 vCPUs (AMD EPYC).", "r²SCAN+rVV10 states of a free atom in the DFT code (1 atoms): 112 s on 8 vCPUs (AMD EPYC).", "r²SCAN+rVV10 single point of a clean slab, for its band edges, in the DFT code (80 atoms): 6 s on one H200.", "r²SCAN+rVV10 single points for the adatom's vibrations in the DFT code, 2 runs (81 atoms): 19 to 24 s each on one H100.", "rev-vdW-DF2 relaxation of a clean slab, 2 runs (80 atoms): 25 to 51 s each on 16 vCPUs (AMD EPYC).", "rev-vdW-DF2 single point of a clean slab, with the search for lower states, in the DFT code (80 atoms): 38 s on 16 vCPUs (AMD EPYC).", "rev-vdW-DF2 states of a free atom in the DFT code (1 atoms): 83 s on 8 vCPUs (AMD EPYC).", "rev-vdW-DF2 points that settle a minimum, and its search for lower states, in the DFT code, 2 runs (81 atoms): 21 to 39 s each on one H100.", "rev-vdW-DF2 points that settle a saddle, and its search for lower states, in the DFT code, 3 runs (81 atoms): 31 to 52 s each on one H100.", "PBEsol relaxation of a clean slab, 2 runs (80 atoms): 16 to 35 s each on 16 vCPUs (AMD EPYC).", "PBEsol single point of a clean slab, with the search for lower states, in the DFT code (80 atoms): 31 s on 16 vCPUs (AMD EPYC).", "PBEsol states of a free atom in the DFT code (1 atoms): 55 s on 8 vCPUs (AMD EPYC).", "PBEsol points that settle a minimum, and its search for lower states, in the DFT code, 2 runs (81 atoms): 21 to 37 s each on one H100.", "PBEsol points that settle a saddle, and its search for lower states, in the DFT code, 3 runs (81 atoms): 34 to 40 s each on one H100.", "HSE06+D3(BJ) single point of a clean slab, with the search for lower states, in the DFT code (80 atoms): 23 s on one H200.", "HSE06+D3(BJ) states of a free atom in the DFT code (1 atoms): 553 s on 8 vCPUs (Intel Xeon).", "HSE06+D3(BJ) single point of a clean slab, for its band edges, in the DFT code (80 atoms): 9 s on one H200.", "HSE06+D3(BJ) single points, with the search for lower states, in the DFT code (81 atoms): 61 s on one H100."]}